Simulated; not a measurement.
{"formula": "Ni2Pd6Ag", "space_group": "P-6m2", "property": "relaxed structure and formation energy", "method": {"name": "r²SCAN", "program": "dft", "known_error": "On magnetic metals in our tests, it missed measured formation enthalpies by 0.08 eV per atom and volumes by 2% on average. Its competing phases and elements may have used any of our builds. Put on one zero, their energies agreed within 0.13 meV per atom in nine of ten, but about one magnetic run in fifty ended in another state."}, "notes": ["A learned potential took the relaxation's first steps, and DFT finished it. No distortion of lower symmetry was looked for, except any that an order of spins or orbitals brings, so the crystal may be unstable against one.", "The hull is built from a list of measured and predicted phases of these elements, in the same method. Most of those were relaxed by a learned potential and then loosely by DFT, which in a few left the potential's cell as it was.", "In our tests the cohesive energies of 22 transition metals missed by 0.4 eV per atom on average, and a compound carries its elements' errors in proportion.", "The states at the Fermi level are averaged over about 0.1 eV.", "A label such as Pd1 counts that element's sites, in the structure's order.", "The formation energy is relative to ferromagnetic fcc Ni, fcc Pd (ferromagnetic in r²SCAN, unlike the real metal; the moments lower that metal by about 10 meV per Pd atom) and fcc Ag.", "Our list of phases has no other structure of this formula, so none was compared.", "r²SCAN can give a metal moments that are too large, or that the real one lacks, and can choose the wrong order."], "structure": {"cell": {"a": 2.75, "c": 20.127}, "sites": [["Ni", "2g", 0, 0, 0.3348], ["Pd", "2g", 0, 0, 0.1178], ["Pd", "2h", "1/3", "2/3", 0.2332], ["Pd", "2h", "1/3", "2/3", 0.4342], ["Ag", "1c", "1/3", "2/3", 0]], "relaxed_in": "r²SCAN", "before_relaxation": {"source": "a calculated one from the Alexandria database", "space_group": "P-6m2", "cell": {"a": 2.766, "c": 20.434}, "sites": [["Ni", "2g", 0, 0, 0.3346], ["Pd", "2g", 0, 0, 0.1181], ["Pd", "2h", "1/3", "2/3", 0.2332], ["Pd", "2h", "1/3", "2/3", 0.4351], ["Ag", "1c", "1/3", "2/3", 0]]}}, "values": {"formation_energy_eV_per_atom": 0.049, "energy_above_hull_meV_per_atom": 83, "cohesive_energy_eV_per_atom": 4.04, "band_gap_eV": 0.0, "states_at_fermi_level_per_eV_per_atom": 0.65, "unenhanced_sommerfeld_coefficient_mJ_per_K2_per_mol_of_atoms": 1.54, "density_g_per_cm3": 10.88, "volume_Å3_per_atom": 14.64, "magnetic_order": "antiferromagnetic", "kind_of_order_is_decided_in_this_method": true, "net_moment_μB_per_formula_unit": 0.0, "dimensions_of_bonding": 3, "is_polar": false, "nearest_neighbours_Å": {"Ni–Pd": 2.55, "Pd–Pd": 2.65, "Ag–Ag": 2.75}, "neighbours": {"Ni": "6 Pd (3 at 2.55 and 3 at 2.59 Å) and 6 Ni at 2.75 Å [anticuboctahedron]", "Pd1": "9 Pd (6 at 2.75 and 3 at 2.81 Å) and 3 Ag at 2.85 Å [anticuboctahedron]", "Pd2": "3 Ni at 2.59 Å and 9 Pd (6 at 2.75 and 3 at 2.81 Å) [anticuboctahedron]", "Pd3": "3 Ni at 2.55 Å and 7 Pd (1 at 2.65 and 6 at 2.75 Å)", "Ag": "6 Ag at 2.75 Å and 6 Pd at 2.85 Å [anticuboctahedron]"}, "lowest_mixture_of_other_formulas": [{"formula": "NiPd3", "space_group": "P4/mmm", "share_of_atoms": 0.741, "formation_energy_eV_per_atom": -0.023, "structure_is_by_analogy": true}, {"formula": "PdAg", "space_group": "R-3m", "share_of_atoms": 0.222, "formation_energy_eV_per_atom": -0.076, "structure_is_from": "the Materials Project"}, {"formula": "Ni", "share_of_atoms": 0.037}], "energy_above_that_mixture_meV_per_atom": 83}, "run_times": {"relaxation_and_ground_state": ["The learned potential PET-OMat, first guess at the structure, which DFT may not use (9 atoms): 12 s on 4 vCPUs (AMD EPYC).", "r²SCAN single point, 9 runs: from 29 s (9 atoms, 338 k-points, light settings) to 2.8 min (9 atoms, 972 k-points, spin-polarised) on 4 vCPUs (Intel Xeon), summing to 11 min.", "r²SCAN single point, 8 runs (spin-polarised): from 31 s (18 atoms, 196 k-points, light settings) to 2.5 min (36 atoms, 96 k-points, light settings) on 16 vCPUs, summing to 8.9 min.", "r²SCAN relaxation, 4 runs (spin-polarised): from 18 s (9 atoms, 972 k-points, 4 steps) to 2.0 min (18 atoms, 648 k-points, 4 steps) on 16 vCPUs, summing to 3.5 min.", "r²SCAN single point with band energies (18 atoms, 648 k-points, bands at 122 k-points, spin-polarised): 76 s on 16 vCPUs (AMD EPYC).", "Together these used 4.4 vCPU-hours."]}}